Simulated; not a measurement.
{"formula": "CsRb2PuI8", "space_group": "P2/m", "property": "Bader charges", "method": {"name": "r²SCAN+U (U = 1 eV on Pu), with Bader's analysis of the density", "program": "our DFT code", "known_error": "In our tests on over 100 crystals, our DFT code's and VASP's mean charges of an element differed by 0.01 e in the median, and by about 0.3 e at most, in perchlorates, where our DFT code's match a calculation with all the electrons."}, "notes": ["Sites are numbered by element in the order of the structure's list, and are given only where an element's atoms differ by 0.05 e or more.", "A range is over the atoms of one site, which the magnetic order or its distortion makes unlike.", "A Bader charge is not an oxidation state: in a salt it's usually smaller, and in an alloy it also counts how the atoms share the space.", "Our own script averages the atoms' charges, and gives any maximum of the density on a bond between two like atoms of a non-metal or metalloid to those atoms.", "Electrons between the atoms, as in an electride, count as an atom's unless the density has a maximum there.", "The values leave out spin–orbit coupling.", "The remaining notes are on the crystal's structure and ground state.", "r²SCAN+U can choose the wrong magnetic order, or give one to a crystal that really has none."], "caution": "The crystal's structure or ground state is in some doubt; see the notes after the results.", "structure": {"cell": {"a": 6.547, "b": 8.301, "c": 10.671, "beta": 107.99}, "sites": [["Cs", "1a", 0, 0, 0], ["Rb", "2n", 0.3336, 0.5, 0.6758], ["Pu", "1c", 0, 0, 0.5], ["I", "2m", 0.3679, 0, 0.7583], ["I", "2n", 0.2471, 0.5, 0.0009], ["I", "4o", 0.1824, 0.2568, 0.3639]], "relaxed_in": "r²SCAN+U (U = 1 eV on Pu)", "starting_structure": "a calculated one from the Alexandria database"}, "values": {"mean_charges_e": {"Cs": 0.87, "Rb": 0.84, "Pu": 1.86, "I": -0.55}, "charges_of_unlike_sites_e": {"I1": {"from": -0.67, "to": -0.6}, "I2": -0.31, "I3": {"from": -0.66, "to": -0.6}}, "mean_basin_volumes_Å3": {"Cs": 44.5, "Rb": 29.7, "Pu": 21.6, "I": 52.9}}, "ground_state": {"method": "r²SCAN+U", "program": "our DFT code", "energy_above_hull_meV_per_atom": 46, "magnetic_order": "ferrimagnetic", "kind_of_order_is_decided_in_this_method": false}, "notes_on_the_results": {"notes": ["The remaining notes are on the crystal's structure and ground state.", "The ground state's moments on plutonium are the spins alone, without the orbital moments that spin–orbit coupling brings. The real moments on plutonium, and their order, may be quite different, or they may vanish.", "The magnetic order is undecided, since the lowest states are too close to rank with confidence.", "The pattern of the opposed spins is in doubt, since the order that was lowest in rougher runs seems to lack a change of structure by which the ground state gained.", "An order of the f orbitals shifts atoms by up to 0.04 Å, which is averaged out in the structure that is given.", "The crystal comes out as a metal with its U, which suits insulators: a U favours moments, and an order of charges or orbitals that would open a gap can be missed."]}, "run_times": {"this_property": ["Our DFT code, r²SCAN+U single point with Bader charges (24 atoms, 90 k-points, spin-polarised): 10 min on 16 vCPUs (Intel Xeon)."]}}